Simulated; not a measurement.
{"formula": "In4SbAs3", "space_group": "P-43m", "property": "thermal expansion", "method": {"name": "the quasi-harmonic approximation to first order (Grüneisen's relation), by finite displacements in r²SCAN+rVV10", "program": "The DFT code for the forces and stresses, with our own scripts for the phonons and their sums", "known_error": "In our test of r²SCAN on 24 metals, mostly elements, the mean coefficient near 300 K was typically 10% from the measured one, and nine in ten were within 27%."}, "notes": ["The phonons are frozen waves at 5 special wavevectors, in supercells of up to 32 atoms, with the crystal pulled and pushed by up to 0.8%.", "The modes and the stiffness are kept as at 0 K, so above 300 K a real crystal's coefficient usually rises further than these do.", "The full quasi-harmonic approximation, which lets the crystal soften as it swells and here, as a simplification, takes each frequency as a straight line in the strain, is no surer than the first order.", "The listed modes are at the volume of 0 K, and their Grüneisen parameters are for pressure from all sides. A single mode's is less sure than a group's, above all at a low frequency.", "Left out are defects, melting and other changes of phase, and any anharmonicity beyond the modes' shift with strain.", "A mean coefficient is over the directions, and at one temperature unless a range is named. The bulk moduli are Reuss's bound. Those at 0 and 300 K are the static lattice's at those temperatures' volumes, so they have only the softening that comes from swelling. The modes are grouped by frequency, and their Grüneisen parameters are weighted by heat capacity. Those, the thermal pressures and any compliances are at the volume of 0 K with zero-point motion, and the mean coefficient is the thermal pressure over three times the modulus there.", "Wavevectors q are in the reciprocal axes of the conventional cell.", "The values leave out spin–orbit coupling."], "caution": "The crystal's structure or ground state is in some doubt; see the notes after the results.", "structure": {"cell": {"a": 6.195}, "sites": [["In", "4e", 0.2582, 0.2582, 0.2582], ["Sb", "1a", 0, 0, 0], ["As", "3c", 0, 0.5, 0.5]], "relaxed_in": "r²SCAN+rVV10", "starting_structure": "an ordered model of a disordered alloy, made by putting other elements into a structure from the Materials Project or the Crystallography Open Database and relaxing it with the learned potential PET-OMat"}, "values": {"mean_linear_expansion_at_300_K_1e-6_per_K": 5.2, "mean_linear_expansion_by_temperature_1e-6_per_K": {"100 K": 2.5, "200 K": 4.6, "300 K": 5.2, "400 K": 5.4, "500 K": 5.5, "700 K": 5.6, "1000 K": 5.6, "1300 K": 5.6}, "mean_linear_expansion_from_300_to_1000_K_1e-6_per_K": 5.5, "fully_quasi_harmonic_expansion_at_300_K_1e-6_per_K": 5.3, "mean_gruneisen_parameter_at_300_K": 0.64, "mean_frequency_by_third_of_the_modes_cm-1": {"lowest": 52, "middle": 153, "highest": 208}, "gruneisen_parameter_by_third_of_the_modes": {"lowest": -0.7, "middle": 1.2, "highest": 1.5}, "part_of_mean_expansion_by_third_of_the_modes_1e-6_per_K": {"lowest": -2.0, "middle": 3.3, "highest": 3.9}, "thermal_pressure_at_300_K_MPa_per_K": 0.86, "zero_point_swelling_percent_of_volume": 0.28, "volume_at_300_K_Å3_per_atom": 29.88, "density_at_300_K_g_per_cm3": 5.6, "static_bulk_modulus_GPa": 56, "bulk_modulus_at_0_K_GPa": 55, "bulk_modulus_at_300_K_GPa": 55, "heat_capacity_at_constant_pressure_at_300_K_J_per_K_mol_atoms": 23.9, "specific_heat_at_300_K_J_per_g_K": 0.238, "calculated_wavevectors": [{"at": "q = (1/4, 0, 0)", "percent_of_zone": 12.5, "modes_as_cm-1_and_gruneisen_parameter": [[30, -0.2], [30, -0.2], [48, -1.8], [48, -1.8], [50, 1.3], [55, -1.2], [55, -1.2], [60, -1.0], [60, -1.0], [138, 1.2], [152, 1.2], [157, 1.1], [171, 1.36], [171, 1.36], [189, 1.36], [196, 1.46], [196, 1.46], [206, 1.57], [206, 1.57], [206, 1.42], [206, 1.66], [212, 1.56], [212, 1.56], [222, 1.26]]}, {"at": "q = (1/4, 1/4, 0)", "percent_of_zone": 25.0, "modes_as_cm-1_and_gruneisen_parameter": [[30, -0.6], [42, 0.0], [49, -1.8], [54, -1.0], [55, -0.9], [59, -0.9], [60, -0.7], [69, -0.1], [72, 0.9], [132, 1.2], [134, 1.2], [149, 1.1], [171, 1.4], [181, 1.36], [183, 1.35], [197, 1.48], [198, 1.56], [200, 1.37], [205, 1.59], [206, 1.61], [211, 1.57], [214, 1.49], [214, 1.5], [221, 1.32]]}, {"at": "q = (1/2, 1/4, 0)", "percent_of_zone": 25.0, "modes_as_cm-1_and_gruneisen_parameter": [[46, -0.7], [47, -0.5], [53, -0.7], [56, -0.3], [57, -0.5], [57, -0.7], [70, -0.2], [72, -0.3], [100, 1.1], [104, 1.2], [132, 1.2], [138, 1.1], [173, 1.41], [173, 1.4], [187, 1.41], [195, 1.48], [198, 1.48], [201, 1.48], [204, 1.61], [206, 1.59], [213, 1.45], [216, 1.45], [216, 1.5], [218, 1.38]]}, {"at": "q = (1/2, 1/4, 1/4)", "percent_of_zone": 25.0, "modes_as_cm-1_and_gruneisen_parameter": [[40, -1.6], [44, -1.2], [50, -0.7], [51, -1.0], [52, -0.3], [53, -0.6], [65, -0.3], [67, -0.2], [112, 1.0], [117, 1.0], [131, 1.0], [137, 1.0], [177, 1.47], [178, 1.43], [187, 1.41], [196, 1.48], [198, 1.5], [201, 1.48], [205, 1.58], [206, 1.56], [210, 1.5], [214, 1.47], [215, 1.37], [216, 1.52]]}, {"at": "q = (1/2, 1/2, 1/4)", "percent_of_zone": 12.5, "modes_as_cm-1_and_gruneisen_parameter": [[42, -1.5], [42, -1.5], [43, -1.4], [45, -1.4], [53, -0.5], [54, -0.5], [54, -0.5], [57, -0.4], [127, 0.9], [129, 0.9], [129, 0.9], [138, 0.9], [182, 1.46], [182, 1.46], [183, 1.44], [194, 1.51], [199, 1.46], [199, 1.46], [204, 1.68], [207, 1.5], [209, 1.52], [213, 1.45], [213, 1.45], [214, 1.52]]}]}, "ground_state": {"method": "r²SCAN+rVV10", "program": "dft", "energy_above_hull_meV_per_atom": 18, "magnetic_order": "none"}, "notes_on_the_results": {"notes": ["As a check, a set that samples the zone more coarsely (2 special wavevectors, in supercells of up to 32 atoms) gives a mean coefficient of 5.2 × 10⁻⁶/K and a mean Grüneisen parameter of 0.64. Both sets were chosen by the learned potentials PET-OMAD and PET-MAD, which give 5.8 and 5.0 × 10⁻⁶/K for the mean coefficient, on structures that the potentials relaxed and DFT didn't.", "In the coarser set of wavevectors, the Grüneisen parameters of the groups of modes differ by up to 0.02, and their mean frequencies by up to 1%.", "Modes with a negative Grüneisen parameter, which stiffen as the crystal swells, take 2.0 × 10⁻⁶/K from the mean coefficient, which is 28% of what the rest adds. In the coarser set that share is 28%. They lie at 50 cm⁻¹ on average, with 65% of their kinetic energy on In.", "In DFT the crystal has no imaginary mode at the wavevectors that were calculated for these numbers, near the volume that zero-point motion gives it. The electrons are smeared by 0.25 eV, which can hide an instability that comes from states near the Fermi level. The crystal is stable throughout the zone in the learned potentials PET-OMAD, PET-MAD and PET-OMat, on structures that the potentials relaxed and DFT didn't.", "A separate calculation of its harmonic spectrum, by frozen waves, found no imaginary mode at its own wavevectors.", "The remaining notes are on the crystal's structure and ground state.", "The ground state's bands, in r²SCAN+rVV10, touch or overlap only slightly, and that functional can close a real gap."]}, "run_times": {"this_property": ["The learned potential PET-OMAD, relaxation, and quasi-harmonic phonons in supercells (8-atom unit cell): 71 s on 4 vCPUs (AMD EPYC).", "The learned potential PET-MAD, relaxation, and quasi-harmonic phonons in supercells (8-atom unit cell): 1.7 min on 4 vCPUs (AMD EPYC).", "The learned potential PET-OMat, relaxation, and quasi-harmonic phonons in supercells (8-atom unit cell): 70 s on 4 vCPUs (AMD EPYC).", "r²SCAN+rVV10 single point, 8 runs (8 atoms, 500 k-points): 14 to 34 s each on 4 vCPUs (AMD EPYC), summing to 2.8 min.", "r²SCAN+rVV10 single point, 56 runs (32 atoms): from 29 s (32 k-points) to 82 s (48 k-points) on 16 vCPUs (AMD EPYC), summing to 45 min.", "Together these used 12 vCPU-hours."]}}